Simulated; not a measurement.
{"formula": "CaPd6Ga4", "space_group": "P-6m2", "property": "orbital make-up of the electronic states", "method": {"name": "r²SCAN, with Löwdin's projections of the states", "program": "our DFT code", "known_error": "In our tests on 61 crystals, our DFT code and VASP agreed within 0.05 eV on a centre and 1 point on a share nine times in ten, but another choice of orbitals often changes a share by 10 to 60% of itself, and typically moves a centre by 0.1 eV, or by 0.3 for an early metal's d and 0.7 for a metal's p."}, "notes": ["Our DFT code projects the states on free atoms' orbitals, made orthogonal by Löwdin's method, and our own script averages over energy, so counts and shares are approximate.", "A shell's centre is the mean energy of the middle 80% of its filled states, over all its element's atoms, and its marks are the means around their 10% and 90% points. Its count includes its share of the bonds, so a formally empty shell has one too.", "Energies are from the Fermi level, and states are counted down to −12 eV, or −17 for Ga 4s and Ga 4p. A shell may have gaps between its marks, so its centre is a mean and needn't be a level. Weight in a distant band can pull a mark far out, and the centre too.", "Densities of states are of both spins, and are converged to about 5%, except beside narrow peaks and in dips. Those at the Fermi level are averaged over about 0.1 eV, so beside a steep edge they take in its tail.", "The rest of the states lies in shells that aren't named, such as most elements' outer s, or in no orbital, as between the atoms. Most metals' empty p shells aren't projected on, so their neighbours' counts and shares take in part of that weight.", "The empty d shell of Ca is projected on for the shares, and not for the counts.", "The d shell of Ca is wide enough to take in part of the neighbours' states, so its weight at the Fermi level can be too high."], "structure": {"cell": {"a": 7.295, "c": 3.893}, "sites": [["Ca", "1a", 0, 0, 0], ["Pd", "3j", 0.5329, 0.4671, 0], ["Pd", "3k", 0.199, 0.801, 0.5], ["Ga", "1c", "1/3", "2/3", 0], ["Ga", "3k", 0.7999, 0.2001, 0.5]], "relaxed_in": "r²SCAN", "starting_structure": "a calculated one from the Alexandria database"}, "values": {"filled_shells": {"Pd 4d": {"electrons_per_atom": 9.3, "centre_eV": -3.35, "lower_mark_eV": -5.1, "upper_mark_eV": -1.9}, "Ga 4s": {"electrons_per_atom": 1.2, "centre_eV": -6.8, "lower_mark_eV": -9.1, "upper_mark_eV": -1.5}, "Ga 4p": {"electrons_per_atom": 2.2, "centre_eV": -3.53, "lower_mark_eV": -6.5, "upper_mark_eV": -0.8}}, "states_at_the_fermi_level_per_eV_per_atom": 0.3, "mean_states_per_eV_per_atom_in_ranges_from_the_fermi_level": {"−1.5 to 0 eV": 0.31, "−0.3 to 0 eV": 0.25, "0 to 0.3 eV": 0.34, "0 to 1.5 eV": 0.35}, "shares_at_the_fermi_level_percent": {"Ga 4p": 40, "Pd 4d": 34, "Ca 3d": 9, "Ga 4s": 7, "the rest": 9}, "states_at_the_fermi_level_per_eV_per_atom_of_its_element": {"Ca 3d": 0.28, "Pd 4d": 0.19, "Ga 4s": 0.059, "Ga 4p": 0.33}}, "ground_state": {"method": "r²SCAN", "program": "our DFT code", "energy_above_hull_meV_per_atom": 0, "magnetic_order": "none"}, "notes_on_the_results": {"notes": ["Within 1.5 eV of the Fermi level the density of states, per eV and atom and averaged over about 0.1 eV, is highest (0.63) at the lower end of that range. Within 1.5 eV of the Fermi level it is lowest (0.22) at −0.25 eV."]}, "run_times": {"this_property": ["Our DFT code, r²SCAN single point with density of states, 2 runs (11 atoms, 324 k-points, 2,057-point k-mesh for the density of states): 30 s each on 16 vCPUs (AMD EPYC).", "Of these, the runs added for the analysis of the shells (methods run: r²SCAN) used 8.0 vCPU-minutes.", "Of these, the runs added for the analysis of the Fermi level (methods run: r²SCAN) used 8.0 vCPU-minutes.", "A calculation may also rest on runs that weren't added for it."]}}